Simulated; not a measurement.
{"fragment": "CH3NC(CH3)NCH2", "formula": "C4H8N2", "face": "CoSi(100)", "about": "Part of a network of reactions for the thermal atomic layer deposition of CoSi on itself. The slab was cut from the crystal at rev-vdW-DF2's lattice (a = 4.419 Å), and is 7.5 Å thick, with its lowest 50% of atoms held and Co and Si outermost. In rev-vdW-DF2 it had the lowest surface energy, by only 1 to 3%, of 29 endings of 6 low-index faces that aren't polar, each in its smallest cell, at chemical potentials midway between those of the film's equilibria with its two neighbouring solids. In rev-vdW-DF2's tests of this slab with Cl, CO and an adatom, a finer k-mesh than the energies' moved an energy of adsorption by up to 0.008 eV (0.5%), a wider cell (where the site was the same) by 0.005 eV (0.3%), and more held layers by 0.01 eV (0.7%), where the percentages are of those energies' mean size. The clean slab has no moment in rev-vdW-DF2, but r²SCAN+rVV10 has a magnetic state that is 20 meV an atom lower, which isn't used.", "method": "Plane-wave PAW DFT. rev-vdW-DF2 made the structures and vibrations, from starts that learned potentials proposed, and r²SCAN+rVV10, optB88-vdW and RPBE are single points on those structures. optB88-vdW is close kin to rev-vdW-DF2, so their agreement shows little, and RPBE has no dispersion, so it binds large fragments too weakly. A star marks what is adsorbed. Each fragment is alone in its cell on a clean face, where a film that grows is crowded and rough. Energies are electronic, with no zero-point energy unless they say so. The slab is Co48Si48, with its lowest 48 atoms held, in a cell of 1.17 nm² by 25 Å, with a dipole correction. Its k-mesh is 2×2 shifted for structures and 3×3 for energies, which are extrapolated from a Gaussian smearing of 0.2 eV. Each energy had a search for lower electronic states. rev-vdW-DF2's also tested for a magnet, and the other methods have spin only where it found one. Free molecules and solids were relaxed in rev-vdW-DF2 too, in cells and meshes of their own, and each method has one cutoff for them and the slab. Atoms count as bonded within 1.22 times the sum of their covalent radii plus 0.1 Å, and hollows of different stacking aren't told apart. Wavenumbers are with the slab held still, so by the reduced mass the stretch of a bond to one of its atoms is too low, by up to about half where that atom is much the lighter.", "search": "The learned potential PET-MAD relaxed 112 starts, which were made by docking it at random sites. It then tried 96 changes to the lowest. Another learned potential relaxed 144 more starts. DFT relaxed 5 of the proposed structures.", "known_errors": ["Against 9 binding energies of H, O and small molecules on Ru, Rh and Ir, derived from measurements, the mean absolute error was 0.33 eV (29% of the mean size) in rev-vdW-DF2, 0.49 (43%) in r²SCAN+rVV10, 0.33 (29%) in optB88-vdW and 0.29 (25%) in RPBE. In rev-vdW-DF2, all of them were too strong. RPBE's error is mostly that of NH₃ and two alkanes, which it binds too weakly or not at all. In rev-vdW-DF2, 7 differences between them of over 0.2 eV (0.61 on average) were 25% off, and 100% had the right sign. So rev-vdW-DF2 missed our pass mark (0.2 eV and 25%, with differences under 50% off and 85% right in sign). Trends between faces are barely tested. No measured case had a halogen, a precursor or a large ligand, or was on Mo or a compound.", "A random 75 early fragments were searched again, about three times as hard and from another seed. In rev-vdW-DF2 that found a state over 0.1 eV lower (3% of a mean formation energy) in 6 of them, by at most 0.8 eV. The larger ones among them had had about 50 to 65 starts on PET-MAD, where later ones have 112."], "adsorption_energy_eV": {"reaction": "CH3NC(CH3)NCH2(g) → CH3NC(CH3)NCH2*", "rev-vdW-DF2": -3.12, "r²SCAN+rVV10": -3.41, "optB88-vdW": -3.13, "RPBE": -1.82, "range": "1.59 eV, 55% of their mean size (0.29 eV without RPBE)", "signs": "agree"}, "formation_energy_eV": {"reaction": "4 CH4(g) + 2 NH3(g) → CH3NC(CH3)NCH2* + 7 H2(g)", "rev-vdW-DF2": 3.02, "r²SCAN+rVV10": 3.5, "optB88-vdW": 2.9, "RPBE": 4.96, "range": "2.06 eV, 57% of their mean size (0.60 eV without RPBE)", "signs": "agree"}, "desorption": {"about": "Whole, by detailed balance with an ideal gas, assuming that every collision sticks with no barrier, on 15 sites a nm². It may react sooner. The adsorbate's atoms vibrate harmonically on a rigid slab, with imaginary modes and those under 50 cm⁻¹ raised to that, which understates the entropy of what is loosely bound.", "°C": [200, 300, 400], "rev-vdW-DF2_zero_point_change_on_adsorbing_eV": 0.07, "free_energy_of_adsorption_at_10_Pa_eV": {"rev-vdW-DF2": [-1.59, -1.28, -0.98], "r²SCAN+rVV10": [-1.88, -1.57, -1.27], "optB88-vdW": [-1.6, -1.29, -0.98], "RPBE": [-0.29, 0.02, 0.33]}, "log10_rate_constant_per_s": {"rev-vdW-DF2": [-13.0, -7.4, -3.5], "r²SCAN+rVV10": [-16.1, -9.9, -5.6], "optB88-vdW": [-13.1, -7.4, -3.5], "RPBE": [0.9, 4.1, 6.3], "range": [17.0, 14.0, 11.9], "range_without_RPBE": [3.1, 2.5, 2.1]}}, "in_rev-vdW-DF2": {"bonded": "C to 1 Co; N to 1 Si; N to 1 Co", "bonds_to_the_slab_Å": {"C1–Co(s)": [2.01], "N4–Si(s)": [1.79], "N10–Co(s)": [1.94]}, "own_bonds_Å": {"C1–N4": 1.47, "N4–C5": 1.35, "C5–C6": 1.5, "C5–N10": 1.33, "N10–C11": 1.46}, "bader_charge_e": -0.91, "bader_charges_e": {"C1": 0.12, "N4": -1.42, "C5": 1.01, "C6": 0.02, "N10": -1.08, "C11": 0.33}, "work_function_eV": {"clean": 4.79, "with_it": 3.99}, "d_band_centre_of_the_bonded_atoms_when_clean_eV": -1.05, "largest_move_of_a_slab_atom_Å": 0.17, "wavenumbers_cm-1": "45 94 118 126 167 167 228 250 317 337 374 480 538 569 610 667 844 941 1002 1008 1062 1076 1116 1132 1149 1349 1374 1387 1402 1416 1435 1441 1450 1478 2900 2922 2944 2957 2983 3004 3028 3054", "poses_and_their_eV_above_it_on_the_structures_mesh": [["C to 1 Co; N to 1 Si; N to 1 Co", 0.0], ["C to 1 Si; N to 1 Co; N to 1 Si", 0.06], ["C to 1 Co; N to 1 Si; N to 1 Co", 0.06], ["C to 1 Si; N to 1 Co; N to 1 Si", 0.08], ["C to 1 Co; N to 1 Co; N to 1 Si", 0.34]], "structure_Å": "C1 0.00 0.00 1.95; H2 0.81 0.51 2.50; H3 -0.24 -0.96 2.42; N4 -1.20 0.85 1.82; C5 -1.48 1.94 2.56; C6 -1.00 1.99 3.98; H7 -0.21 2.75 4.10; H8 -0.61 1.02 4.29; H9 -1.83 2.27 4.65; N10 -2.15 2.93 1.99; C11 -2.54 4.06 2.84; H12 -3.32 3.77 3.57; H13 -2.94 4.86 2.21; H14 -1.68 4.46 3.40; Co(s) 0.66 -0.24 0.06; Si(s) -1.51 0.86 0.06; Co(s) -2.53 2.96 0.08"}, "run_times": ["a search for a fragment's poses with the learned potential PET-MAD (110 atoms): 1,658 s on 16 vCPUs (Intel Xeon).", "relaxations with a learned potential, and not DFT (110 atoms): 33 s on one shared H100.", "rev-vdW-DF2 relaxation of a slab, 6 runs (96 to 110 atoms): 26 to 706 s each on 16 vCPUs (AMD EPYC, Intel Xeon).", "rev-vdW-DF2 single point on a slab, with a search for lower electronic states, 4 runs (96 to 110 atoms): 18 to 518 s each on 16 vCPUs (AMD EPYC).", "r²SCAN+rVV10 single point on a slab, with a search for lower electronic states, 2 runs (96 to 110 atoms): 173 to 191 s each on 16 vCPUs (AMD EPYC).", "optB88-vdW single point on a slab, with a search for lower electronic states, 2 runs (96 to 110 atoms): 42 to 64 s each on 16 vCPUs (AMD EPYC).", "RPBE single point on a slab, with a search for lower electronic states, 2 runs (96 to 110 atoms): 34 to 36 s each on 16 vCPUs (AMD EPYC).", "rev-vdW-DF2 force constants of an adsorbate by finite differences in the DFT code, 3 runs (110 atoms): 473 to 1,159 s each on 16 vCPUs (AMD EPYC, Intel Xeon)."]}